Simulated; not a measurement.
{"formula": "KCdCl3", "space_group": "Pnma", "property": "relaxed structure and formation energy", "method": {"name": "r²SCAN+rVV10", "program": "dft", "known_error": "On compounds with a large volume per atom in our tests, it missed measured formation enthalpies by 0.06 eV per atom and volumes by 1.7% on average. Its competing phases and elements may have used any of our builds. Put on one zero, their energies agreed within 0.13 meV per atom in nine of ten, but about one magnetic run in fifty ended in another state."}, "notes": ["A learned potential took the relaxation's first steps, and DFT finished it. No distortion of lower symmetry was looked for, except any that an order of spins or orbitals brings, so the crystal may be unstable against one.", "The hull is built from a list of measured and predicted phases of these elements, in the same method. Most of those were relaxed by a learned potential and then loosely by DFT, which in a few left the potential's cell as it was.", "A label such as Cl1 counts that element's sites, in the structure's order.", "The formation energy is relative to bcc K, hcp Cd and Cl₂ molecules.", "The gap of a halide in r²SCAN+rVV10 is typically 25 to 35% too narrow, by our tests."], "values": {"formation_energy_eV_per_atom": -1.818, "energy_above_hull_meV_per_atom": 0, "cohesive_energy_eV_per_atom": 3.06, "band_gap_eV": 4.28, "gap_is_direct": false, "least_direct_gap_eV": 4.44, "density_g_per_cm3": 3.42, "volume_Å3_per_atom": 25.05, "magnetic_order": "none", "dimensions_of_bonding": 3, "is_polar": false, "nearest_neighbours_Å": {"Cd–Cl": 2.52, "K–Cl": 3.19}, "neighbours": {"K": "9 Cl at 3.19 to 3.64 Å", "Cd": "6 Cl at 2.52 to 2.70 Å [CdCl₆ octahedron, angles 83 to 98°]", "Cl1": "1 Cd at 2.52 Å and 4 K at 3.19 Å", "Cl2": "2 Cd at 2.64 Å (98° apart) and 3 K (2 at 3.22 and 1 at 3.42 Å)", "Cl3": "3 Cd (1 at 2.66 and 2 at 2.70 Å) and 2 K at 3.28 and 3.64 Å"}, "shortest_distances_of_other_pairs_Å": {"Cd–Cd": 3.94, "K–K": 3.98}, "lowest_mixture_of_other_formulas": [{"formula": "K2CdCl4", "space_group": "Pbam", "share_of_atoms": 0.7, "formation_energy_eV_per_atom": -1.943, "structure_is_by_analogy": true}, {"formula": "CdCl2", "space_group": "R-3m", "share_of_atoms": 0.3, "formation_energy_eV_per_atom": -1.429, "structure_is_from": "the Materials Project"}], "energy_above_that_mixture_meV_per_atom": -29}, "measured": ["The measured enthalpy of formation is −1.751 eV per atom, at 298 K, taken here to be of the form with space group Pnma (quoted by Garkushin et al., Izvestiya of Saratov University. Chemistry. Biology. Ecology, 2025).", "A measured enthalpy of formation is usually for about 298 K, and from the elements in their standard states. It includes zero-point motion and the heat that the compound and its elements take up from 0 K, which a calculated formation energy leaves out.", "Measured: density 3.33 g/cm³ (E24).", "Measured: formation enthalpy -844.7 kJ/mol, or -1.751 eV/atom (298 K, quoted from Glushko's handbook).", "Measured: formation enthalpy -844.7 kJ/mol (298 K, quoted from Glushko's handbook)."], "structure": {"cell": {"a": 8.687, "b": 3.985, "c": 14.473}, "sites": [["K", "4c", 0.0766, 0.25, 0.1771], ["Cd", "4c", 0.3282, 0.25, 0.9441], ["Cl", "4c", 0.2034, 0.25, 0.7873], ["Cl", "4c", 0.3372, 0.25, 0.5104], ["Cl", "4c", 0.4776, 0.25, 0.1043]], "relaxed_in": "r²SCAN+rVV10", "before_relaxation": {"source": "a calculated one from the Materials Project", "space_group": "Pnma", "cell": {"a": 8.851, "b": 4.014, "c": 14.611}, "sites": [["K", "4c", 0.0716, 0.25, 0.1779], ["Cd", "4c", 0.3283, 0.25, 0.9454], ["Cl", "4c", 0.2076, 0.25, 0.7888], ["Cl", "4c", 0.3356, 0.25, 0.511], ["Cl", "4c", 0.4795, 0.25, 0.103]]}}, "notes_on_the_results": {"notes": ["Through its 6 Cl, Cd shares edges with 4 Cd. That count leaves out K.", "Learned potentials relaxed some other structures of this formula and put them higher, and DFT didn't calculate them. The nearest is in space group Pm-3m, and is estimated to lie about 70 meV per atom higher.", "The relaxed crystal is itself among the listed phases, one from the Materials Project, and the Materials Project or the COD lists a sample in its space group.", "No moments survive from a start with parallel spins.", "The band gap is indirect, from a point near k = (0, 0.19, 0.5) to Γ. The least direct gap lies at Γ. Here k is in the reciprocal axes of the conventional cell."]}, "run_times": {"relaxation_and_ground_state": ["r²SCAN+rVV10 single point (20 atoms, 20 k-points, spin-polarised): 27 s on 4 vCPUs (AMD EPYC).", "r²SCAN+rVV10 single point (20 atoms, 84 k-points): 9 s on 16 vCPUs (AMD EPYC).", "r²SCAN+rVV10 relaxation (20 atoms, 20 k-points, 5 steps): 11 s on 16 vCPUs (AMD EPYC).", "r²SCAN+rVV10 single point with band energies, 3 runs (20 atoms, 20 k-points): from 6 s (bands at 15 k-points) to 9 s (bands at 45 k-points) on 16 vCPUs (AMD EPYC), summing to 23 s.", "Together these used 13 vCPU-minutes."]}}